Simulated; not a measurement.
{"formula": "CuZn2F6", "space_group": "P4_2/mnm", "property": "a calculation that gave no result", "of": {"calculation": "magnetocrystalline anisotropy", "settings": {"functional": "r2SCAN", "self-consistent": false}}, "method": {"name": "magnetocrystalline anisotropy, for the crystal as relaxed in r²SCAN+U (U = 3 eV on Cu)", "program": "dft"}, "notes": ["The remaining notes are on the crystal's structure and ground state.", "In our tests on five chlorides and bromides, the gap in r²SCAN with a U was up to 1.5 eV too narrow. We have tested no fluoride, whose gap may be several eV too narrow.", "r²SCAN+U can choose the wrong magnetic order, or give one to a crystal that really has none."], "structure": {"cell": {"a": 4.622, "c": 9.585}, "sites": [["Cu", "2a", 0, 0, 0], ["Zn", "4e", 0, 0, 0.3326], ["F", "4f", 0.2944, 0.2944, 0], ["F", "8j", 0.3006, 0.3006, 0.3316]], "relaxed_in": "r²SCAN+U (U = 3 eV on Cu)", "starting_structure": "a calculated one from the Alexandria database"}, "ground_state": {"method": "r²SCAN+U", "program": "dft", "energy_above_hull_meV_per_atom": 12, "magnetic_order": "antiferromagnetic"}, "notes_on_the_results": {"notes": ["The anisotropy is not settled, since the spins' response to spin–orbit coupling could not be solved in second variation. Self-consistent runs, which don't need that response, weren't made."]}, "run_times": {"this_calculation": ["r²SCAN single point with force-theorem magnetic anisotropy, stopped by an error (36 atoms, 45 k-points, spin-polarised): 2.0 min on 16 vCPUs (AMD EPYC).", "r²SCAN single point (36 atoms, 45 k-points, spin-polarised): 39 s on 16 vCPUs (AMD EPYC).", "pymatgen, Ewald sums of magnetic dipoles: 1 s on 4 vCPUs (Intel Xeon).", "Together these used 43 vCPU-minutes."]}}